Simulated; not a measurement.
{"formula": "Mn3Ni2RhP3", "space_group": "Amm2", "property": "plasma frequency and Fermi velocity", "method": {"name": "r²SCAN", "program": "The DFT code and BoltzTraP2 26.3.1", "known_error": "In our tests on 28 metals, its plasma frequencies missed the measured ones by 13% in the median and were mostly too high, most of all in the magnets Fe and FeSn, at 1.7 and 2.6 times the measured."}, "notes": ["BoltzTraP2 interpolated the bands from 400 irreducible k-points. The sums over the Fermi surface are at 300 K, without spin–orbit coupling. The plasma frequency is Drude's, unscreened. All electrons are taken to have one mean free path λ, which isn't calculated. Correlations that make electrons heavier are left out.", "These are the figures of the magnetic order that is given, and can change much with that order.", "The remaining notes are on the crystal's structure and ground state.", "r²SCAN can give a metal moments that are too large, or that the real one lacks, and can choose the wrong order.", "r²SCAN's large moments on Mn made several metals' volumes over 5% too large in our tests."], "caution": "The crystal's structure or ground state is in some doubt; see the notes after the results.", "structure": {"cell": {"a": 3.516, "b": 10.459, "c": 6.091}, "sites": [["Mn", "2a", 0, 0, 0], ["Mn", "4d", 0, 0.2079, 0.4068], ["Ni", "4e", 0.5, 0.133, 0.7322], ["Rh", "2b", 0.5, 0, 0.3599], ["P", "2a", 0, 0, 0.6209], ["P", "4e", 0.5, 0.1648, 0.0983]], "relaxed_in": "r²SCAN", "starting_structure": "a calculated one, made by putting other elements into a structure from the Materials Project or the Crystallography Open Database and relaxing it with the learned potential PET-OMat"}, "values": {"plasma_frequency_eV": 1.58, "rms_fermi_velocity_1e5_m_per_s": 1.89, "resistivity_times_mean_free_path_1e-16_ohm_m2": 40.9, "lowest_plasma_frequency_eV": 1.43, "highest_plasma_frequency_eV": 1.73, "resistivity_times_mean_free_path_along_best_axis_1e-16_ohm_m2": 35.4, "resistivity_times_mean_free_path_along_worst_axis_1e-16_ohm_m2": 46.6}, "ground_state": {"method": "r²SCAN", "program": "dft", "energy_above_hull_meV_per_atom": 14, "magnetic_order": "antiferromagnetic"}, "notes_on_the_results": {"notes": ["The plasma frequency is 1.73 eV along b, 1.57 along a and 1.43 along c, with a root mean square of 1.58. On their own k-mesh, these sums have 0.33 states per eV and atom at the Fermi level.", "The resistivity times λ is 35.4 × 10⁻¹⁶ Ω m² along b, 42.2 along a and 46.6 along c, with a harmonic mean of 40.9.", "The remaining notes are on the crystal's structure and ground state.", "Against the structure on which the magnetic orders were first compared, the lowest one's relaxation strains the crystal by up to 1.3% and shifts atoms by up to 0.07 Å."]}, "run_times": {"this_property": ["r²SCAN single point with band energies, 5 runs (18 atoms, 384 k-points, spin-polarised): from 48 s (bands at 69 k-points) to 2.4 min (bands at 320 k-points) on 16 vCPUs (AMD EPYC), summing to 8.8 min.", "BoltzTraP2, band interpolation and Boltzmann transport, 3 runs (18 atoms, 12 bands): from 4 s (69 irreducible k-points) to 4 s (400 irreducible k-points) on 4 vCPUs (AMD EPYC), summing to 12 s.", "Together these used 2.4 vCPU-hours."]}}